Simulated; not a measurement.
{"formula": "C3H7O8Yb", "space_group": "P-1", "property": "orbital make-up of the electronic states", "method": {"name": "r²SCAN+rVV10, with Löwdin's projections of the states", "program": "our DFT code", "known_error": "In our tests on 61 crystals, our DFT code and VASP agreed within 0.05 eV on a centre and 1 point on a share nine times in ten, but another choice of orbitals often changes a share by 10 to 60% of itself, and typically moves a centre by 0.1 eV, or by 0.3 for an early metal's d and 0.7 for a metal's p."}, "notes": ["Our DFT code projects the states on free atoms' orbitals, made orthogonal by Löwdin's method, and our own script averages over energy, so counts and shares are approximate.", "A shell's centre is the mean energy of the middle 80% of its filled states, over all its element's atoms, and its marks are the means around their 10% and 90% points. Its count includes its share of the bonds, so a formally empty shell has one too.", "What a shell has below the lowest energy that is counted, as in the 2s bands of N, O and F, is left out, so its count can be short.", "Energies are from the valence-band top, and states are counted down to −12 eV. A shell may have gaps between its marks, so its centre is a mean and needn't be a level. Weight in a distant band can pull a mark far out, and the centre too.", "The shares of the highest filled and the lowest empty state are means over any states that are degenerate with them. Those within 0.3 eV can differ, since a flatter band nearby can outweigh that state.", "The rest of the states lies in shells that aren't named, such as most elements' outer s, or in no orbital, as between the atoms. Most metals' empty p shells aren't projected on, so their neighbours' counts and shares take in part of that weight.", "The d shell of Yb is wide enough to take in part of the neighbours' states, so its weight in the filled states can be too high.", "These states are calculated without spin–orbit coupling, which would split Yb 4f.", "The remaining notes are on the crystal's structure and ground state.", "r²SCAN binds trivalent Yb too weakly, by about 0.6 eV for each Yb atom beyond its usual error, and divalent YbCl₂ by 0.4, in our tests against measurement. It also puts Yb's filled 4f levels too high, which narrows the gap of a compound of divalent Yb or closes it.", "Beside the open 4f shell of trivalent Ce, Eu or Yb, the gap in r²SCAN+rVV10 usually opens at the 4f levels, and was 4 to 8 times too narrow in our tests on five oxides.", "With spin–orbit coupling a gap in r²SCAN+rVV10 is usually too narrow, so it needn't be nearer the real one than the gap without.", "r²SCAN+rVV10 can choose the wrong magnetic order, or give one to a crystal that really has none."], "caution": "The crystal's structure or ground state is in some doubt; see the notes after the results.", "structure": {"cell": {"a": 6.468, "b": 6.404, "c": 9.266, "alpha": 72.61, "beta": 87.35, "gamma": 81.76}, "sites": [["Yb", "2i", 0.2453, 0.2473, 0.25], ["H", "2i", 0.0934, 0.7002, 0.0748], ["H", "2i", 0.0975, 0.203, 0.5521], ["H", "2i", 0.236, 0.8687, 0.7892], ["H", "2i", 0.3012, 0.6179, 0.4358], ["H", "2i", 0.3043, 0.2176, 0.8398], ["H", "2i", 0.3432, 0.6755, 0.0757], ["H", "2i", 0.3438, 0.208, 0.5619], ["C", "2i", 0.2582, 0.7279, 0.7419], ["C", "2i", 0.2834, 0.7951, 0.3765], ["C", "2i", 0.2941, 0.214, 0.9589], ["O", "2i", 0.0997, 0.6415, 0.7299], ["O", "2i", 0.1043, 0.9067, 0.3584], ["O", "2i", 0.1232, 0.1901, 0.0301], ["O", "2i", 0.2197, 0.612, 0.1289], ["O", "2i", 0.2233, 0.2501, 0.4927], ["O", "2i", 0.4395, 0.6642, 0.7038], ["O", "2i", 0.4428, 0.89, 0.3282], ["O", "2i", 0.4523, 0.2367, 0.0242]], "relaxed_in": "r²SCAN+rVV10", "starting_structure": "a calculated one from the Materials Project"}, "values": {"filled_shells": {"Yb 5d": {"electrons_per_atom": 1.1, "centre_eV": -3.81, "lower_mark_eV": -7.2, "upper_mark_eV": -0.9}, "Yb 4f": {"electrons_per_atom": 13.0, "centre_eV": -1.19, "lower_mark_eV": -2.2, "upper_mark_eV": -0.1}, "H 1s": {"electrons_per_atom": 0.6, "centre_eV": -6.13, "lower_mark_eV": -8.9, "upper_mark_eV": -0.8}, "C 2p": {"electrons_per_atom": 1.9, "centre_eV": -5.78, "lower_mark_eV": -8.8, "upper_mark_eV": -3.6}, "O 2p": {"electrons_per_atom": 4.8, "centre_eV": -3.14, "lower_mark_eV": -7.2, "upper_mark_eV": -0.7}}, "shares_within_0.3_eV_of_the_valence_band_top_percent": {"Yb 4f": 80, "O 2p": 17, "H 1s": 1, "the rest": 1}, "shares_within_0.3_eV_of_the_conduction_band_bottom_percent": {"Yb 4f": 93, "O 2p": 6}, "shares_of_the_highest_filled_state_percent": {"Yb 4f": 70, "O 2p": 28, "the rest": 1}, "shares_of_the_lowest_empty_state_percent": {"Yb 4f": 94, "O 2p": 4, "the rest": 1}, "other_spins_edge_below_the_valence_band_top_eV": 0.26, "other_spins_edge_above_the_conduction_band_bottom_eV": 4.12, "top_and_bottom_have_opposite_spins": false}, "ground_state": {"method": "r²SCAN+rVV10", "program": "our DFT code", "energy_above_hull_meV_per_atom": 82, "magnetic_order": "ferromagnetic", "kind_of_order_is_decided_in_this_method": false}, "notes_on_the_results": {"notes": ["The remaining notes are on the crystal's structure and ground state.", "The magnetic order is undecided, since the lowest states are too close to rank with confidence."]}, "run_times": {"this_property": ["Our DFT code, r²SCAN+rVV10 single point with density of states (38 atoms, 48 k-points, 567-point k-mesh for the density of states, spin-polarised): 3.2 min on 16 vCPUs (AMD EPYC)."]}}